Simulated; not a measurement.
{"material": "amorphous SiO₂/largely crystalline HfO₂ with an oxide layer of 50% B and 50% In", "family": "dipole layers between amorphous silica and largely crystalline hafnia", "design": {"dopant": "B", "codopant": "In", "share": 50}, "added_cations_1e14_per_cm2": {"B": 3.63, "In": 3.63}, "method": "Learned potentials made this structure. NEP89 quenched the two films, and PET-MAD relaxed them, and then, with every mass set to 25 u, melted the middle of the stack at 5000 K, held it at 3200 K for 4.5 ps, cooled it to 1400 K in 9 ps and then to 100 K, and relaxed it. r²SCAN at 500 eV (PAW, Γ point, dipole correction) then relaxed it for up to 12 steps, towards 0.12 eV/Å. Atoms tagged 0 stayed where the potentials put them, and those tagged 2 moved as one body. The undoped stacks' and crystalline oxides' values were calculated beforehand in the DFT code, with the same PAW files. A threshold shift is the vacuum step of a blank, which is the same stack with a layer of HfO₂, less this stack's.", "check_against_measurements": "This method missed its check: for six elements, differences between mean shifts were 0.32 V off, where 0.25 was allowed and predicting no change gives 0.44. That supports a large change's direction, and not its size. The other quantities are unchecked. No measured shift was compared for B. No measured shift was compared for In.", "limits": "There is no silicon channel, gate metal or fixed charge, and the layer was put at the interface by hand. The potentials have no explicit long-range electrostatics. PET-MAD's energies favour large dipoles more than r²SCAN's do, so it probably exaggerates differences between layers. The slab's free faces can set its gap. The melt's height is fixed by an assumed volume for each oxide, which the added thickness mostly repeats.", "note": "This is one small glass. Its step scatters from glass to glass by 0.6 to 1.2 V, depending on the layer, so only the mean of many is a prediction. A state's shares are as the DFT code divides it among the atoms, and another division would give other shares.", "zero_of_the_shifts": "The blank only adds HfO₂ to HfO₂, which should shift nothing, yet its vacuum step lies 0.26 ± 0.05 V from that of the stack with no layer, for an unknown cause. So the zero of these shifts is unsure by about that much, and those from the blank were mostly more negative than the measured ones. This layer's mean shift is negative from the blank and positive from the stack with no layer, so the calculation doesn't show which way it moves a threshold.", "threshold_shift_of_all_cells_V": {"mean": -0.071, "standard_error": 0.074, "cells": 126, "mean_from_the_stack_with_no_layer": 0.189}, "r2SCAN": {"vacuum_step_hafnia_less_silica_eV": -3.428, "slab_gap_eV": 1.945, "highest_filled_state_shares": {"O": 0.95, "Si": 0.05, "Hf": 0.0, "B": 0.0, "In": 0.0}, "lowest_empty_state_shares": {"O": 0.54, "Si": 0.0, "Hf": 0.14, "B": 0.01, "In": 0.32}, "threshold_shift_V": 2.881, "largest_force_left_eV_per_angstrom": 0.308, "dopants": {"B": {"effective_coordination_number": 3.19, "oxygen_bond_angstrom": 1.398, "share_of_its_oxygens_on_Si": 0.08, "share_of_its_oxygens_on_Hf": 0.83}, "In": {"effective_coordination_number": 5.0, "oxygen_bond_angstrom": 2.159, "share_of_its_oxygens_on_Si": 0.11, "share_of_its_oxygens_on_Hf": 0.89}}, "Si_O_Si_bridges": 44, "oxygens_on_one_Si": 9, "O_O_bonds": 0}, "structure_from_the_learned_potentials": {"cell_angstrom": [10.5, 10.5, 29.0], "elements": "O O Si Si O O O O O Si O O O Si Si Si O O Si O Si O O Si O Si O Si O O O O O O O Si Si O Si O Si Si Si O O O Si Si O Si O O O O Si O O Si O O O O O O Si O O O O O Si O Hf O O O O Hf Hf Hf O O O O O Hf O Hf O Hf O O O O Hf Hf O O Hf O O O Hf Hf Hf O O O O Hf O O Hf O O Hf Hf O O O O O O O O Hf O Hf O O O O Hf O O O Hf Hf O Hf O O Hf O O B O O O O O O In B B O In O O O In B O In", "tags": "01011100010100111110101100111011011000000010000101000001101110110101001122121222111121212111222212121112122211222112112212211112111212212221121211111111111111111111", "positions_angstrom": [[4.548, 9.423, 6.379], [9.837, 3.504, 9.427], [1.286, 8.733, 8.988], [0.402, 2.374, 9.914], [3.908, 9.687, 11.46], [3.908, 2.494, 11.007], [8.358, 1.677, 8.55], [8.595, 7.397, 7.843], [8.01, 4.345, 7.655], [4.674, 5.617, 10.329], [7.079, 8.586, 5.89], [10.227, 1.359, 10.994], [4.397, 6.359, 8.766], [4.321, 5.8, 7.27], [5.116, 8.577, 11.797], [2.312, 9.479, 11.723], [8.762, 8.635, 10.109], [7.902, 4.872, 12.634], [8.852, 6.064, 12.105], [0.946, 1.65, 8.532], [9.352, 7.314, 9.334], [2.76, 8.645, 8.301], [5.966, 1.507, 9.778], [2.549, 4.2, 14.426], [8.089, 6.135, 5.664], [7.242, 4.876, 6.31], [6.578, 9.304, 11.568], [4.753, 2.611, 9.627], [2.213, 8.092, 12.531], [6.336, 0.711, 5.408], [4.965, 7.214, 10.962], [3.162, 5.133, 10.893], [6.229, 2.314, 7.447], [4.934, 8.302, 13.426], [2.692, 3.444, 13.054], [0.662, 1.818, 6.921], [0.393, 9.435, 6.314], [3.767, 2.085, 8.382], [6.037, 2.273, 5.849], [2.039, 2.406, 6.345], [8.977, 3.139, 8.119], [6.831, 1.205, 8.448], [10.343, 0.543, 12.378], [0.237, 0.528, 6.015], [6.647, 10.227, 7.827], [4.456, 2.57, 5.709], [3.451, 2.866, 6.964], [8.148, 8.882, 11.599], [1.895, 8.942, 5.872], [2.85, 3.64, 11.415], [9.952, 2.892, 6.836], [6.951, 3.549, 5.338], [3.434, 4.455, 7.246], [9.718, 8.455, 5.72], [8.378, 7.651, 6.256], [5.197, 4.158, 9.478], [1.457, 3.204, 10.768], [3.227, 8.516, 6.727], [9.151, 9.933, 12.338], [8.207, 7.511, 12.468], [1.401, 0.046, 12.605], [3.613, 6.975, 6.4], [6.258, 3.009, 13.6], [5.475, 4.948, 11.755], [6.135, 9.835, 6.329], [10.149, 5.931, 13.125], [0.512, 7.299, 9.165], [9.082, 6.117, 10.465], [0.296, 9.447, 7.927], [5.799, 5.492, 6.704], [6.338, 4.559, 13.019], [1.449, 9.508, 10.362], [1.466, 0.142, 22.132], [5.301, 8.897, 21.653], [0.762, 7.155, 19.88], [0.097, 0.146, 23.605], [1.28, 0.236, 20.018], [9.303, 1.892, 23.233], [1.465, 7.142, 22.131], [9.303, 8.891, 23.235], [10.056, 1.354, 13.766], [6.354, 5.905, 17.951], [3.112, 9.653, 15.063], [3.995, 0.165, 19.965], [5.346, 7.145, 23.611], [0.358, 6.006, 14.917], [8.158, 0.142, 23.661], [2.424, 3.58, 17.359], [2.578, 1.892, 21.849], [4.96, 5.657, 19.545], [1.565, 9.361, 17.926], [3.82, 2.268, 18.375], [0.098, 7.145, 23.606], [8.157, 3.643, 23.66], [4.05, 8.891, 23.236], [6.714, 7.143, 22.137], [6.601, 7.052, 19.972], [0.05, 5.398, 21.648], [5.434, 1.68, 19.515], [7.826, 1.893, 21.849], [6.926, 10.358, 15.779], [4.435, 9.818, 17.73], [0.086, 5.263, 19.453], [1.465, 3.643, 22.132], [2.757, 0.473, 18.409], [8.157, 7.142, 23.662], [5.346, 0.144, 23.61], [7.826, 5.394, 21.848], [9.402, 0.227, 19.061], [5.142, 5.356, 16.161], [7.828, 8.892, 21.849], [5.346, 3.644, 23.612], [4.05, 5.392, 23.238], [2.48, 5.806, 14.196], [3.662, 3.919, 15.606], [4.051, 1.891, 23.238], [5.195, 8.985, 19.477], [9.794, 0.268, 15.918], [0.051, 8.897, 21.649], [5.3, 5.397, 21.654], [1.156, 3.677, 20.088], [0.097, 3.644, 23.604], [2.905, 3.643, 23.66], [3.933, 4.871, 17.995], [9.62, 8.489, 17.593], [10.429, 1.949, 19.552], [8.422, 2.051, 15.349], [6.715, 0.142, 22.138], [4.026, 7.339, 19.587], [9.244, 3.623, 19.082], [1.137, 5.03, 17.835], [2.906, 0.142, 23.66], [3.166, 7.72, 14.186], [0.05, 1.897, 21.647], [2.579, 8.893, 21.845], [6.54, 0.024, 20.036], [9.302, 5.392, 23.234], [6.714, 3.643, 22.137], [5.299, 1.898, 21.654], [6.433, 2.018, 15.272], [5.841, 5.431, 14.342], [2.905, 7.142, 23.659], [0.211, 9.045, 19.36], [2.578, 5.393, 21.847], [1.211, 2.022, 18.078], [7.141, 7.046, 18.604], [4.634, 0.997, 15.176], [8.591, 6.595, 18.519], [6.379, 3.713, 16.402], [6.157, 3.674, 19.882], [4.448, 7.25, 15.931], [9.445, 6.45, 16.285], [1.021, 9.685, 15.927], [9.23, 7.19, 17.389], [9.43, 1.233, 14.977], [2.464, 1.028, 16.232], [5.368, 9.093, 15.968], [1.209, 7.782, 15.172], [6.792, 8.354, 18.028], [6.868, 1.646, 18.007], [7.435, 3.711, 18.146], [3.432, 0.478, 15.431], [1.192, 4.052, 15.349], [8.078, 10.334, 17.492]]}, "structure_after_r2SCAN": {"cell_angstrom": [10.5, 10.5, 29.0], "elements": "O O Si Si O O O O O Si O O O Si Si Si O O Si O Si O O Si O Si O Si O O O O O O O Si Si O Si O Si Si Si O O O Si Si O Si O O O O Si O O Si O O O O O O Si O O O O O Si O Hf O O O O Hf Hf Hf O O O O O Hf O Hf O Hf O O O O Hf Hf O O Hf O O O Hf Hf Hf O O O O Hf O O Hf O O Hf Hf O O O O O O O O Hf O Hf O O O O Hf O O O Hf Hf O Hf O O Hf O O B O O O O O O In B B O In O O O In B O In", "tags": "01011100010100111110101100111011011000000010000101000001101110110101001122121222111121212111222212121112122211222112112212211112111212212221121211111111111111111111", "positions_angstrom": [[4.548, 9.423, 6.379], [9.836, 3.563, 9.408], [1.286, 8.733, 8.988], [0.531, 2.552, 9.814], [3.898, 9.819, 11.434], [3.931, 2.468, 11.002], [8.358, 1.677, 8.55], [8.595, 7.397, 7.843], [8.01, 4.345, 7.655], [4.815, 5.678, 10.249], [7.079, 8.586, 5.89], [10.558, 1.55, 10.976], [4.397, 6.359, 8.766], [4.321, 5.8, 7.27], [5.161, 8.724, 11.643], [2.314, 9.499, 11.656], [8.849, 8.739, 10.048], [8.037, 5.156, 12.854], [8.948, 6.278, 12.124], [0.946, 1.65, 8.532], [9.356, 7.36, 9.313], [2.76, 8.645, 8.301], [5.975, 1.498, 9.781], [2.495, 4.146, 14.223], [8.089, 6.135, 5.664], [7.242, 4.876, 6.31], [6.616, 9.44, 11.387], [4.757, 2.583, 9.6], [2.283, 8.025, 12.286], [6.336, 0.711, 5.408], [4.932, 7.351, 10.888], [3.494, 5.187, 11.175], [6.229, 2.314, 7.447], [5.096, 8.408, 13.28], [2.523, 3.371, 12.87], [0.662, 1.818, 6.921], [0.393, 9.435, 6.314], [3.767, 2.085, 8.382], [6.037, 2.273, 5.849], [2.039, 2.406, 6.345], [8.977, 3.139, 8.119], [6.831, 1.205, 8.448], [10.377, 0.698, 12.29], [0.237, 0.528, 6.015], [6.647, 10.227, 7.827], [4.456, 2.57, 5.709], [3.451, 2.866, 6.964], [8.19, 9.056, 11.494], [1.895, 8.942, 5.872], [2.931, 3.689, 11.313], [9.952, 2.892, 6.836], [6.951, 3.549, 5.338], [3.434, 4.455, 7.246], [9.718, 8.455, 5.72], [8.378, 7.651, 6.256], [5.097, 4.131, 9.413], [1.642, 3.534, 10.392], [3.227, 8.516, 6.727], [9.082, 10.235, 12.195], [8.338, 7.757, 12.459], [1.307, -0.088, 12.697], [3.613, 6.975, 6.4], [6.377, 3.163, 13.198], [6.103, 5.229, 11.259], [6.135, 9.835, 6.329], [10.316, 6.129, 13.027], [0.512, 7.299, 9.165], [9.061, 6.22, 10.484], [0.296, 9.447, 7.927], [5.799, 5.492, 6.704], [6.461, 4.741, 12.723], [1.425, 9.597, 10.328], [1.474, 0.442, 21.502], [5.309, 9.196, 21.022], [0.786, 7.443, 19.311], [0.106, 0.446, 22.974], [1.301, 0.539, 19.403], [9.311, 2.191, 22.602], [1.473, 7.442, 21.5], [9.311, 9.19, 22.604], [10.126, 1.685, 13.556], [6.323, 6.11, 17.436], [3.249, 9.729, 14.517], [3.998, 0.4, 19.327], [5.354, 7.445, 22.98], [0.44, 6.105, 14.853], [8.166, 0.441, 23.03], [2.248, 3.906, 17.061], [2.586, 2.192, 21.218], [4.915, 5.971, 18.993], [1.546, 9.609, 17.299], [3.731, 2.542, 17.874], [0.106, 7.445, 22.975], [8.166, 3.942, 23.029], [4.058, 9.19, 22.605], [6.722, 7.442, 21.506], [6.579, 7.367, 19.394], [0.058, 5.698, 21.017], [5.39, 1.953, 18.886], [7.834, 2.192, 21.218], [7.045, 10.557, 15.219], [4.499, 10.078, 17.087], [-0.011, 5.62, 18.845], [1.473, 3.942, 21.501], [2.772, 0.694, 17.727], [8.165, 7.441, 23.031], [5.354, 0.444, 22.979], [7.835, 5.693, 21.217], [9.376, 0.52, 18.546], [5.02, 5.456, 15.714], [7.836, 9.191, 21.218], [5.354, 3.944, 22.981], [4.058, 5.691, 22.607], [2.544, 5.769, 14.091], [3.626, 3.878, 15.376], [4.059, 2.191, 22.607], [5.212, 9.262, 18.832], [9.876, 0.427, 15.555], [0.059, 9.196, 21.018], [5.308, 5.697, 21.023], [1.247, 4.043, 19.328], [0.106, 3.943, 22.973], [2.913, 3.943, 23.029], [3.789, 5.177, 17.573], [9.523, 8.743, 17.185], [10.42, 2.189, 18.928], [8.52, 2.306, 15.213], [6.723, 0.441, 21.507], [4.01, 7.658, 19.04], [9.242, 3.873, 18.54], [0.918, 5.532, 17.139], [2.914, 0.442, 23.029], [3.261, 7.654, 13.916], [0.058, 2.197, 21.016], [2.587, 9.192, 21.214], [6.553, 0.312, 19.406], [9.31, 5.692, 22.603], [6.722, 3.942, 21.506], [5.307, 2.197, 21.023], [6.502, 2.162, 14.871], [5.492, 5.521, 13.823], [2.913, 7.442, 23.028], [0.251, 9.33, 18.745], [2.586, 5.692, 21.216], [1.157, 2.217, 17.43], [7.092, 7.267, 18.032], [4.732, 1.13, 14.649], [8.564, 6.78, 18.024], [6.426, 4.004, 15.841], [6.165, 3.926, 19.301], [4.527, 7.394, 15.631], [9.277, 6.809, 15.757], [1.13, 9.906, 15.171], [9.134, 7.468, 16.901], [9.508, 1.498, 14.756], [2.515, 1.113, 15.601], [5.496, 9.243, 15.311], [1.377, 7.855, 14.944], [6.805, 8.548, 17.402], [6.757, 1.913, 17.344], [7.454, 3.966, 17.576], [3.54, 0.564, 14.859], [1.154, 4.024, 15.149], [8.107, 10.567, 16.957]]}, "run_times": ["melt and quench of 2 cells with the learned potential PET-MAD, 64 runs (164 atoms): 2,041 to 6,182 s each on 4 vCPUs (AMD EPYC, Intel Xeon).", "r²SCAN relaxation, 128 runs (164 atoms): 115 to 1,090 s each on 16 vCPUs (AMD EPYC, Intel Xeon).", "HSE06 single point, 4 runs (164 atoms): 442 to 849 s each on 16 vCPUs (AMD EPYC, Intel Xeon)."]}